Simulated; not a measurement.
{"formula": "ZnSn2O5", "space_group": "Cmcm", "property": "Mössbauer parameters", "of": {"nucleus": "119Sn"}, "method": {"name": "r²SCAN", "program": "dft", "known_error": "In our tests its isomer shifts missed 27 measured ones by 0.12 mm/s on average, and its splittings were typically a quarter off, and too large for tin(II)."}, "notes": ["The parameters are for atoms at rest. Velocities are for the γ ray of 23.87 keV. The splitting has the sign of eQVzz, for the excited level's tabulated quadrupole moment Q of −132 mb (Stone, IAEA, INDC(NDS)-0833, 2021).", "The isomer shift is against CaSnO₃ or SnO₂, from the density at the nucleus by a straight line that is fitted to the measured shifts of 27 sites. How well it ranks similar crystals hasn't been tested.", "Spin–orbit coupling is left out, which can move the gradients at and beside Sn. In our tests it moved some heavy elements' by next to nothing, and Bi's in Bi₂Se₃ by over half.", "The remaining notes are on the crystal's structure and ground state.", "The gap of an oxide of Zn, Cd, In or tetravalent Sn in r²SCAN is often half the real one."], "values": {"sites": {"Sn": {"isomer_shift_mm_per_s": 0.14, "quadrupole_splitting_mm_per_s": 0.34, "Vzz_1e21_V_per_m2": -4.1, "asymmetry": 0.19, "Vzz_axis": "at 55° to its shortest bond (to O)"}}}, "structure": {"cell": {"a": 3.937, "b": 10.326, "c": 10.28}, "sites": [["Zn", "4c", 0, 0.1823, 0.25], ["Sn", "8f", 0, 0.1368, 0.567], ["O", "4c", 0, 0.7752, 0.25], ["O", "8f", 0, 0.0513, 0.1135], ["O", "8f", 0, 0.3076, 0.06]], "relaxed_in": "r²SCAN", "starting_structure": "a calculated one from the Alexandria database"}, "ground_state": {"method": "r²SCAN", "program": "dft", "energy_above_hull_meV_per_atom": 85, "magnetic_order": "none"}, "notes_on_the_results": {"notes": ["By Löwdin's projections, Sn's valence shell holds 0.83 s and 1.45 p electrons, of which the p orbital along the axis of Vzz holds 0.49 electrons, and the two across it 0.48 each on average. These counts move charge from anions to cations, so they compare only between sites with like neighbours, and to about 0.03 electron. In our tests an imbalance of under 0.2 electron followed the gradient poorly. In a few test crystals an s electron was worth about +3.6 mm/s of shift, and a p electron −0.4."]}, "run_times": {"this_property": ["r²SCAN single point with electric field gradients (16 atoms, 180 k-points): 13 s on 4 vCPUs (AMD EPYC).", "r²SCAN single point (16 atoms, 180 k-points): 18 s on 4 vCPUs (AMD EPYC).", "Together these used 2.1 vCPU-minutes."]}}